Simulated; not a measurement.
{"formula": "Na5Cr(PO4)2F2", "space_group": "P-3", "property": "relaxed structure and formation energy", "method": {"name": "r²SCAN+U (U = 1 eV on Cr)", "program": "dft", "known_error": "On oxides and halides with a U in our tests, it missed measured formation enthalpies by 0.03 eV per atom and volumes by 1% on average. Its competing phases and elements may have used any of our builds. Put on one zero, their energies agreed within 0.13 meV per atom in nine of ten, but about one magnetic run in fifty ended in another state."}, "notes": ["The hull is built from a list of measured and predicted phases of these elements, in the same method. Most of those were relaxed by a learned potential and then loosely by DFT, which in a few left the potential's cell as it was.", "The energies of the metals with a U, and of O₂, F₂ and Cl₂, each have a shift that is fitted to measured formation enthalpies.", "In our tests on fluorides of Cr and Co, the method favoured the metal's higher valence by about 0.2 eV per metal atom, which bears on the energy above the hull.", "A label such as Na1 counts that element's sites, in the structure's order.", "The formation energy is relative to bcc Na, Cr's fitted energy, black P (measured enthalpies usually start from red P or else from white P, which lies higher), O₂'s fitted energy and F₂'s fitted energy.", "The relaxed crystal is itself among the listed phases, one from the Materials Project.", "In our tests on oxides, the gap in r²SCAN with a U missed measured ones by 0.5 eV on average, and was about as often too wide as too narrow.", "r²SCAN+U can choose the wrong magnetic order, or give one to a crystal that really has none."], "caution": "Some of these results are doubtful; see the notes after them.", "structure": {"cell": {"a": 10.545, "c": 6.651}, "sites": [["Na", "1a", 0, 0, 0], ["Na", "1b", 0, 0, 0.5], ["Na", "2d", "1/3", "2/3", 0.0732], ["Na", "2d", "1/3", "2/3", 0.5082], ["Na", "3e", 0.5, 0, 0], ["Na", "6g", 0.1427, 0.3152, 0.2611], ["Cr", "3f", 0.5, 0, 0.5], ["P", "6g", 0.1832, 0.369, 0.7511], ["O", "6g", 0.0735, 0.6519, 0.7128], ["O", "6g", 0.0932, 0.2012, 0.7445], ["O", "6g", 0.1374, 0.434, 0.5741], ["O", "6g", 0.1711, 0.4311, 0.9521], ["F", "6g", 0.1404, 0.6236, 0.2983]], "relaxed_in": "r²SCAN+U (U = 1 eV on Cr)", "before_relaxation": {"source": "a measured one from the Crystallography Open Database", "space_group": "P3", "cell": {"a": 10.576, "c": 6.669}, "sites": [["Na", "1a", 0, 0, 0], ["Na", "1a", 0, 0, 0.4426], ["Na", "1b", "1/3", "2/3", 0.0322], ["Na", "1b", "1/3", "2/3", 0.5849], ["Na", "1c", "2/3", "1/3", 0.5115], ["Na", "1c", "2/3", "1/3", 0.9971], ["Na", "3d", 0.1647, 0.8308, 0.5033], ["Na", "3d", 0.352, 0.1651, 0.2424], ["Na", "3d", 0.4932, 0.477, 0.7637], ["Cr", "3d", 0.1668, 0.8325, 0.0039], ["P", "3d", 0.034, 0.5177, 0.2541], ["P", "3d", 0.2948, 0.1458, 0.7537], ["O", "3d", 0.0099, 0.7498, 0.7978], ["O", "3d", 0.0919, 0.5876, 0.4637], ["O", "3d", 0.094, 0.6306, 0.0846], ["O", "3d", 0.0988, 0.4144, 0.2157], ["O", "3d", 0.2296, 0.0354, 0.9332], ["O", "3d", 0.2342, 0.0707, 0.5638], ["O", "3d", 0.4632, 0.2334, 0.7697], ["O", "3d", 0.5561, 0.4241, 0.259], ["F", "3d", 0.047, 0.8562, 0.2053], ["F", "3d", 0.1827, 0.4717, 0.8054]]}}, "values": {"formation_energy_eV_per_atom": -2.626, "energy_above_hull_meV_per_atom": 0, "band_gap_eV": 3.65, "gap_is_direct": false, "least_direct_gap_eV": 3.66, "density_g_per_cm3": 3.07, "volume_Å3_per_atom": 11.86, "magnetic_order": "ferromagnetic", "kind_of_order_is_decided_in_this_method": false, "net_moment_μB_per_formula_unit": 3.0, "dimensions_of_bonding": 3, "is_polar": false, "nearest_neighbours_Å": {"P–O": 1.52, "Cr–F": 1.94, "Na–O": 2.28, "Na–F": 2.32}, "neighbours": {"Na1": "6 O at 2.50 Å [NaO₆ octahedron, angles 79 to 101°]", "Na2": "6 O at 2.45 Å [NaO₆ octahedron, angles 81 to 99°]", "Na3": "3 O at 2.34 Å and 3 F at 2.38 Å [NaO₃F₃ octahedron, angles 78 to 109°]", "Na4": "3 F at 2.32 Å, 6 O (3 at 2.33 and 3 at 2.99 Å) and 1 Na at 2.89 Å", "Na5": "4 O (2 at 2.28 and 2 at 2.36 Å) and 2 F at 2.43 Å [2 more O at 3.18 Å]", "Na6": "1 F at 2.33 Å and 5 O at 2.33 to 2.55 Å", "Cr": "2 F at 1.94 Å and 4 O (2 at 1.96 and 2 at 1.98 Å) [CrF₂O₄ octahedron, angles 85 to 95°]", "P": "4 O (1 at 1.52, 1 at 1.53 and 2 at 1.56 Å)", "O1": "1 P at 1.56 Å, 1 Cr at 1.98 Å (P–O–Cr 142°) and 3 Na (1 at 2.36, 1 at 2.48 and 1 at 2.99 Å)", "O2": "1 P at 1.53 Å and 4 Na at 2.45 to 2.55 Å", "O3": "1 P at 1.56 Å, 1 Cr at 1.96 Å (P–O–Cr 143°) and 2 Na at 2.33 and 2.44 Å", "O4": "1 P at 1.52 Å and 3 Na (1 at 2.28, 1 at 2.33 and 1 at 2.34 Å)", "F": "1 Cr at 1.94 Å and 4 Na at 2.32 to 2.43 Å"}, "shortest_distances_of_other_pairs_Å": {"Na–P": 3.02, "Na–Cr": 3.04}, "lowest_mixture_of_other_formulas": [{"formula": "Na3Cr(PO4)2", "space_group": "C2/m", "share_of_atoms": 0.778, "formation_energy_eV_per_atom": -2.515, "structure_is_by_analogy": true}, {"formula": "NaF", "space_group": "Fm-3m", "share_of_atoms": 0.222, "formation_energy_eV_per_atom": -2.962, "structure_is_from": "the Materials Project"}], "energy_above_that_mixture_meV_per_atom": -11}, "measured": ["Measured at an unlisted temperature, in space group P3: a = 10.576 Å and c = 6.669 Å (Zhurnal Neorganicheskoi Khimii 35, 839, 1990; COD 1535859). The relaxed volume is 0.8% smaller. The relaxed crystal is more symmetric than the measured one: its atoms are displaced by up to 0.11 Å.", "Measured on Na5CrP2O8F2 (P3): volume 11.96 Å³/atom (diffraction)."], "notes_on_the_results": {"notes": ["DFT reaches this structure both by itself and after a learned potential has taken the relaxation's first steps. No distortion of lower symmetry was looked for, except any that an order of spins or orbitals brings, so the crystal may be unstable against one.", "The lowest orders that were compared lie within 1 meV per magnetic atom of each other, so in this method the crystal would order only below about 10 K, if at all, unless other pairs of spins couple more strongly.", "The crystal's relaxation began in space group P3 with 54 atoms in the primitive cell, and ended within 0.03 Å of the higher symmetry of space group P-3.", "Through its 3 to 6 O and 0 to 3 F, each Na shares faces with 0 to 2 Na and 0 to 3 Cr, edges with 3 to 6 Na, 0 to 2 Cr and 0 to 3 P, and corners with 0 to 9 Na, 0 to 3 Cr and 0 to 6 P. Through its 4 O and 2 F, Cr shares faces with 2 Na, edges with 4 Na, and corners with 4 Na and 4 P. Through its 4 O, P shares edges with 2 Na, and corners with 8 Na and 2 Cr.", "No other structure of this formula was found to lie lower.", "The magnetic order is undecided, since the lowest states are too close to rank with confidence.", "Occupations of the d shells' natural orbitals, out of 1 for each spin, with U = 1 eV on Cr: Cr, majority 0.98 × 3, 0.29, 0.25 and minority 0.23, 0.20, 0.10, 0.08 × 2.", "The band gap is indirect, from a point near k = (0.58, −0.25, 0.29) to Γ. Both edges of the gap belong to the majority spin. The least direct gap within one spin lies at a point near k = (0.33, −0.08, 0.19). Here k is in the reciprocal axes of the conventional cell."]}, "run_times": {"relaxation_and_ground_state": ["The learned potential PET-OMat, first guess at the structure, which DFT may not use (54 atoms): 16 s on 4 vCPUs (AMD EPYC).", "r²SCAN+U single point, 6 runs (spin-polarised): from 16 s (54 atoms, 18 k-points, light settings) to 27 s (108 atoms, 9 k-points, light settings) on 16 vCPUs (AMD EPYC), summing to 2.2 min.", "r²SCAN+U single point (54 atoms, 18 k-points, light settings): 40 s on 4 vCPUs (AMD EPYC).", "r²SCAN+U relaxation, 7 runs (spin-polarised): from 34 s (54 atoms, 9 k-points, 5 steps) to 2.0 min (54 atoms, 72 k-points, 2 steps) on 16 vCPUs (AMD EPYC), summing to 8.6 min.", "r²SCAN+U single point with band energies, 2 runs (54 atoms, 72 k-points, spin-polarised): 79 s (bands at 33 k-points) and 1.7 min (bands at 46 k-points) on 16 vCPUs (AMD EPYC).", "Together these used 3.7 vCPU-hours."]}}